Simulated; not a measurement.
{"property": "hyperfine couplings of a paramagnetic defect, as ESR and ENDOR would see them", "host": "wurtzite GaN", "formula": "GaN", "defect": "Cd on a site of Ga next to Sn on a site of Ga", "symbol": "Cd_Ga–Sn_Ga", "charge": 1, "spin_S": "1/2", "method": "Every coupling is calculated by DFT, and not measured, in the plane-wave PAW program VASP 6.6.1 (a patched build), with the tensors as in Szász, Hornos, Marsman and Gali (Phys. Rev. B 88, 075202). Each is under its method's name: the screened hybrid HSE06; DD-PBE0, an unscreened hybrid with a share of 1/ε∞ = 0.184 of exact exchange (with ε∞ from r²SCAN in our DFT code); the meta-GGA r²SCAN; or the GGA PBEsol. With less exact exchange a trapped carrier tends to spread further. The cell has 156 sites, on r²SCAN's lattice from our DFT code, with the Γ point alone, a cutoff of 405 eV and the PAW files Cd_GW, Ga_d_GW, N and Sn_d_GW. The starting structure and the spin came from an earlier search over sites, shapes and spins, in r²SCAN and HSE06 in our DFT code. HSE06 relaxed it at that spin, aiming at forces under 0.05 eV/Å. Each method was then made self-consistent at that one structure and spin, from HSE06's orbitals. To show the one k-point's error, which is probably smaller in the hybrids, PBEsol was also run on a 2×2×2 Monkhorst–Pack mesh. The contact term includes VASP's perturbative term for the core's polarisation at N, which VASP finds with a GGA's potential in every method. It leaves out the frozen core's polarisation at Cd, Ga and Sn. The calculation is scalar-relativistic, with no spin–orbit coupling, and so has no g shift and no orbital term. It has no vibrations either. Nuclear spins, moments and abundances are from EasySpin's table, after Stone (IAEA INDC(NDS)-0658 and 0650).", "lab_check": "For nuclei other than transition-metal guests' own, the method passed its check against 73 measured couplings of 45 centres: HSE06's median error in a coupling's size was 7%, with 65 within 30%. DD-PBE0's was 7%, r²SCAN's 10% and PBEsol's 19%. HSE06's median error in 16 measured quadrupole couplings' sizes was 8%, and 58 of 71 centres had the point group of their source's model. Signs weren't checked, and many of the measured values were read from abstracts or from others' tables. Another 8 measured centres have no finished calculation.", "known_error": "In tests in HSE06 on a few centres, the largest coupling of the atom with the most spin changed by up to 7% in a cell twice as large (5 centres, in SiC, AlN, Si₃N₄ and HfO₂), by up to 3% with a higher cutoff and finer grids (9 centres), and by under 1% when relaxed further (10). In the first two of those tests, weaker couplings changed by up to 11% and 6%. All of those were at the Γ point. For five more centres in smaller cells of InGaZnO₄, In₂O₃ and ZnO, three of them at a mean-value point, the higher cutoff and finer grids changed none by over 4%. In narrower gaps the spin reaches further, and the errors are larger: for Se⁺ in Si, in PBEsol, 512 sites on a mesh changed the nearest Si's coupling by about 20%, and a weaker one by over a factor of two. Each PAW file was tested on a few small radicals or free ions, against all-electron X2C in PySCF in the same functional, with the coupling's operator by our own code. Each isotope below has VASP's error in a for the worst test with s-like spin, and for the worst with pure p or d spin, whose a comes from polarisation alone, where there was such a test. Those errors are percentages of the all-electron HSE06 value, and a positive one lies on the side away from zero. With p or d spin, much of r²SCAN's and PBEsol's difference from HSE06 in a is this error in the core's treatment, so b and the atoms' spins compare the functionals more fairly. The field gradients weren't tested in that way. Quadrupole couplings of B, Zn, Ga, Ge and In may be somewhat off. Searching 61 defects again, with three times the random moves, found a lower state at 7 of their 183 stable charges (4%).", "definitions": "Couplings are for H = S·A·I, with the state's whole spin S, and include the sign of the isotope's magnetic moment. The isotropic part a is the contact term. The axial part b is half of the dipolar principal value of largest size, so an axial tensor has a + 2b along its axis and a − b across it. At g = 2, 28.0 MHz splits a line by 1 mT. Vzz is the electric field gradient's principal value of largest size, and η is |Vxx − Vyy|/|Vzz|. In the methods other than HSE06, b and Vzz are from the principal values whose axes lie nearest to HSE06's. An atom's spin is the net spin, in electrons, of all the space that is nearer to it than to any other atom, so a vacancy's is shared among its neighbours. The parts by angular momentum are those within its PAW sphere, which misses much of a diffuse orbital and can take in some of a neighbour's. Places are in Å from the defect's middle. They and the axes are in the Cartesian frame of the primitive cell below. A small v is a vacancy.", "structure_in_HSE06": {"in_words": "One Cd lies on a 4-fold site of Ga, with 4 N at 2.13 to 2.25 Å. One Sn lies on a 4-fold site of Ga, with 4 N at 2.02 to 2.05 Å. Those two atoms are 3.23 Å apart.", "atoms_as_element_x_y_z_spin": ["Cd -0.83 0.48 1.30 0.04", "Sn 0.83 -0.48 -1.30 0.00", "N 0.98 -0.57 0.72 0.03", "N 2.49 0.50 -1.96 0.00", "N 0.81 -2.40 -1.96 0.00", "N -0.86 0.50 -1.92 0.00", "N -2.56 -0.57 0.63 0.06", "N -0.78 2.50 0.63 0.06", "N -0.79 0.45 3.55 0.57"]}, "spin_on_all_atoms_by_element": {"HSE06": {"Cd": 0.04, "Ga": -0.03, "N": 0.98, "Sn": 0.0}, "DD-PBE0": {"Cd": 0.04, "Ga": -0.03, "N": 0.98, "Sn": 0.0}, "r²SCAN": {"Cd": 0.04, "Ga": -0.03, "N": 1.0, "Sn": 0.0}, "PBEsol": {"Cd": 0.04, "Ga": 0.0, "N": 0.96, "Sn": 0.0}, "PBEsol on the mesh": {"Cd": 0.04, "Ga": 0.01, "N": 0.95, "Sn": 0.0}}, "isotopes": {"¹¹¹Cd": {"I": "1/2", "γ/2π_MHz/T": -9.069, "natural_abundance_percent": 12.8, "tests_on_radicals": {"with s-like spin": {"all_electron_a_in_HSE06_MHz": -3658, "VASP's_error_percent": {"HSE06": -2, "r²SCAN": -4, "PBEsol": 2}}, "VASP's_error_in_b_in_HSE06_percent": 3}}, "¹¹⁹Sn": {"I": "1/2", "γ/2π_MHz/T": -15.966, "natural_abundance_percent": 8.59, "tests_on_radicals": {"with s-like spin": {"all_electron_a_in_HSE06_MHz": -4108, "VASP's_error_percent": {"HSE06": -2, "r²SCAN": -3, "PBEsol": 4}}, "with pure p spin": {"all_electron_a_in_HSE06_MHz": -1134, "VASP's_error_percent": {"HSE06": -9, "r²SCAN": -22, "PBEsol": 8}}, "VASP's_error_in_b_in_HSE06_percent": 0}}, "⁶⁹Ga": {"I": "3/2", "γ/2π_MHz/T": 10.248, "Q_barn": 0.171, "natural_abundance_percent": 60.108, "tests_on_radicals": {"with s-like spin": {"all_electron_a_in_HSE06_MHz": 1783, "VASP's_error_percent": {"HSE06": -1, "r²SCAN": -3, "PBEsol": 0}}, "with pure p spin": {"all_electron_a_in_HSE06_MHz": -310, "VASP's_error_percent": {"HSE06": 22, "r²SCAN": 31, "PBEsol": 5}}, "VASP's_error_in_b_in_HSE06_percent": -2}}, "¹⁴N": {"I": "1", "γ/2π_MHz/T": 3.078, "Q_barn": 0.02044, "natural_abundance_percent": 99.632, "tests_on_radicals": {"with s-like spin": {"all_electron_a_in_HSE06_MHz": 127, "VASP's_error_percent": {"HSE06": 2, "r²SCAN": 13, "PBEsol": 5}}, "with pure p spin": {"all_electron_a_in_HSE06_MHz": 26.2, "VASP's_error_percent": {"HSE06": 6, "r²SCAN": 67, "PBEsol": 22}}, "VASP's_error_in_b_in_HSE06_percent": 3}}}, "about_the_shells": "No symmetry was imposed on the runs. The approximate point group has those of the crystal's operations that keep the nearby atoms within 0.07 Å (0.2 Å in a flexible network, if its bonds match), and the main spins and their couplings within 15%, in HSE06 or on a mesh if one was run. Spins and tensors are averaged over it, since the supercell and its k-point often have less symmetry than the defect. Where they split like nuclei by more than that, the group found is too low. A shell is the nuclei of one element that lie about as far from the defect's middle and whose principal values match within about 5% of the largest, by symmetry or by chance. Its values are their mean, and its place, neighbours and axis are those of one of them. Only the defect's own atoms, those with the most spin and the most strongly coupled are given, and none that lies nearly as close to the defect's image in the next cell. The values are for one frozen structure, whose spin can be gathered on fewer atoms than ESR finds. A real centre that hops or tunnels between like distortions shows their average, and one on another of the host's sites may differ.", "approximate_point_group": "Cs", "shells": [{"nucleus": "¹¹¹Cd", "count": 1, "role": "the defect's own", "place_Å": "-0.83 0.48 1.30", "from_the_nearest_atom_with_the_most_spin_Å": 2.25, "neighbours": "4 N at 2.13 to 2.25 Å", "spin_on_each_atom": {"HSE06": 0.045, "DD-PBE0": 0.043, "r²SCAN": 0.036, "PBEsol": 0.035, "PBEsol on the mesh": 0.04}, "spin_in_its_sphere_in_HSE06": {"s": -0.016, "p": 0.029, "d": 0.04, "f": 0.003}, "isotropic_a_MHz": {"HSE06": 422, "DD-PBE0": 374, "r²SCAN": 274, "PBEsol": 134, "PBEsol on the mesh": 151}, "axial_b_MHz": {"HSE06": -51.5, "DD-PBE0": -47.4, "r²SCAN": -35.6, "PBEsol": -28.7, "PBEsol on the mesh": -27.5}, "principal_values_in_HSE06_MHz": [477, 470, 319], "axis_of_b_in_HSE06": "0.07 -0.04 1.00"}, {"nucleus": "¹¹⁹Sn", "count": 1, "role": "the defect's own", "place_Å": "0.83 -0.48 -1.30", "from_the_nearest_atom_with_the_most_spin_Å": 5.2, "neighbours": "4 N at 2.02 to 2.05 Å", "spin_on_each_atom": {"HSE06": 0.001, "DD-PBE0": 0.001, "r²SCAN": 0.001, "PBEsol": 0.001, "PBEsol on the mesh": 0.001}, "spin_in_its_sphere_in_HSE06": {"s": -0.001, "p": 0.001, "d": 0.002, "f": 0.001}, "isotropic_a_MHz": {"HSE06": 34.4, "DD-PBE0": 35.8, "r²SCAN": 38.0, "PBEsol": 21.9, "PBEsol on the mesh": 16.1}, "axial_b_MHz": {"HSE06": -3.67, "DD-PBE0": -3.89, "r²SCAN": -3.47, "PBEsol": -3.58, "PBEsol on the mesh": -3.09}, "principal_values_in_HSE06_MHz": [38.1, 38.1, 27.1], "axis_of_b_in_HSE06": "0.22 -0.13 0.97"}, {"nucleus": "⁶⁹Ga", "count": 1, "place_Å": "0.87 -0.50 3.94", "from_the_nearest_atom_with_the_most_spin_Å": 1.95, "neighbours": "4 N at 1.93 to 1.95 Å", "spin_on_each_atom": {"HSE06": -0.006, "DD-PBE0": -0.005, "r²SCAN": -0.004, "PBEsol": 0.0, "PBEsol on the mesh": 0.0}, "spin_in_its_sphere_in_HSE06": {"s": -0.005, "p": -0.009, "d": 0.008}, "isotropic_a_MHz": {"HSE06": -90.8, "DD-PBE0": -82.9, "r²SCAN": -74.7, "PBEsol": -44.7, "PBEsol on the mesh": -44.7}, "axial_b_MHz": {"HSE06": 1.41, "DD-PBE0": 1.7, "r²SCAN": 1.78, "PBEsol": 1.86, "PBEsol on the mesh": 1.59}, "principal_values_in_HSE06_MHz": [-92.4, -92.1, -88.0], "axis_of_b_in_HSE06": "0.45 -0.26 0.85", "quadrupole_coupling_eQVzz/h_MHz": {"HSE06": 14.6, "DD-PBE0": 13.6, "r²SCAN": 11.4, "PBEsol": 9.97, "PBEsol on the mesh": 9.98}, "η_in_HSE06": 0.0}, {"nucleus": "⁶⁹Ga", "count": 2, "place_Å": "-0.78 2.36 3.94", "from_the_nearest_atom_with_the_most_spin_Å": 1.95, "neighbours": "4 N at 1.93 to 1.95 Å", "spin_on_each_atom": {"HSE06": -0.007, "DD-PBE0": -0.005, "r²SCAN": -0.005, "PBEsol": -0.001, "PBEsol on the mesh": -0.001}, "spin_in_its_sphere_in_HSE06": {"s": -0.005, "p": -0.009, "d": 0.008}, "isotropic_a_MHz": {"HSE06": -88.6, "DD-PBE0": -80.5, "r²SCAN": -71.7, "PBEsol": -43.3, "PBEsol on the mesh": -44.1}, "axial_b_MHz": {"HSE06": 1.39, "DD-PBE0": 1.67, "r²SCAN": 1.82, "PBEsol": 1.9, "PBEsol on the mesh": 1.54}, "principal_values_in_HSE06_MHz": [-90.5, -89.5, -85.8], "axis_of_b_in_HSE06": "-0.01 0.42 0.91", "quadrupole_coupling_eQVzz/h_MHz": {"HSE06": 15.3, "DD-PBE0": 14.1, "r²SCAN": 11.8, "PBEsol": 10.3, "PBEsol on the mesh": 10.5}, "η_in_HSE06": 0.03}, {"nucleus": "¹⁴N", "count": 1, "role": "the one with the most spin in HSE06", "place_Å": "-0.79 0.45 3.55", "neighbours": "3 Ga at 1.95 Å and 1 Cd at 2.25 Å", "spin_on_each_atom": {"HSE06": 0.573, "DD-PBE0": 0.504, "r²SCAN": 0.375, "PBEsol": 0.259, "PBEsol on the mesh": 0.271}, "spin_in_its_sphere_in_HSE06": {"s": 0.015, "p": 0.386}, "isotropic_a_MHz": {"HSE06": 20.8, "DD-PBE0": 17.1, "r²SCAN": 24.7, "PBEsol": 7.85, "PBEsol on the mesh": 8.22}, "core's_part_of_a_in_HSE06_MHz": -28.3, "axial_b_MHz": {"HSE06": 27.7, "DD-PBE0": 24.5, "r²SCAN": 18.4, "PBEsol": 12.3, "PBEsol on the mesh": 12.3}, "principal_values_in_HSE06_MHz": [76.1, -6.9, -6.88], "axis_of_b_in_HSE06": "0.01 -0.01 1.00", "quadrupole_coupling_eQVzz/h_MHz": {"HSE06": 3.9, "DD-PBE0": 3.32, "r²SCAN": 2.08, "PBEsol": 1.21, "PBEsol on the mesh": 1.2}, "η_in_HSE06": 0.01}, {"nucleus": "⁶⁹Ga", "count": 2, "place_Å": "-0.80 2.37 -1.28", "from_the_nearest_atom_with_the_most_spin_Å": 5.2, "neighbours": "4 N at 1.92 to 1.98 Å", "spin_on_each_atom": {"HSE06": 0.002, "DD-PBE0": 0.003, "r²SCAN": 0.002, "PBEsol": 0.003, "PBEsol on the mesh": 0.003}, "spin_in_its_sphere_in_HSE06": {"s": -0.001, "p": 0.002, "d": 0.002}, "isotropic_a_MHz": {"HSE06": -14.1, "DD-PBE0": -16.0, "r²SCAN": -20.3, "PBEsol": -12.7, "PBEsol on the mesh": -13.6}, "axial_b_MHz": {"HSE06": 2.48, "DD-PBE0": 2.75, "r²SCAN": 2.75, "PBEsol": 2.74, "PBEsol on the mesh": 2.29}, "principal_values_in_HSE06_MHz": [-16.6, -16.5, -9.11], "axis_of_b_in_HSE06": "0.00 0.19 0.98", "quadrupole_coupling_eQVzz/h_MHz": {"HSE06": 13.2, "DD-PBE0": 12.9, "r²SCAN": 12.5, "PBEsol": 12.4, "PBEsol on the mesh": 12.5}, "η_in_HSE06": 0.43}, {"nucleus": "⁶⁹Ga", "count": 2, "place_Å": "0.81 3.21 6.51", "from_the_nearest_atom_with_the_most_spin_Å": 4.35, "neighbours": "4 N at 1.94 to 1.95 Å", "spin_on_each_atom": {"HSE06": 0.0, "DD-PBE0": 0.0, "r²SCAN": 0.0, "PBEsol": 0.001, "PBEsol on the mesh": 0.001}, "spin_in_its_sphere_in_HSE06": {"s": -0.001, "d": 0.001}, "isotropic_a_MHz": {"HSE06": -13.0, "DD-PBE0": -13.7, "r²SCAN": -16.2, "PBEsol": -11.0, "PBEsol on the mesh": -10.0}, "axial_b_MHz": {"HSE06": 0.85, "DD-PBE0": 0.88, "r²SCAN": 0.78, "PBEsol": 0.81, "PBEsol on the mesh": 0.76}, "principal_values_in_HSE06_MHz": [-14.0, -13.7, -11.3], "axis_of_b_in_HSE06": "0.84 0.41 0.35", "quadrupole_coupling_eQVzz/h_MHz": {"HSE06": 2.84, "DD-PBE0": 2.81, "r²SCAN": 2.77, "PBEsol": 2.68, "PBEsol on the mesh": 2.55}, "η_in_HSE06": 0.72}, {"nucleus": "¹⁴N", "count": 2, "place_Å": "-0.78 2.50 0.63", "from_the_nearest_atom_with_the_most_spin_Å": 3.57, "neighbours": "3 Ga at 1.90 to 1.92 Å and 1 Cd at 2.13 Å", "spin_on_each_atom": {"HSE06": 0.057, "DD-PBE0": 0.059, "r²SCAN": 0.059, "PBEsol": 0.053, "PBEsol on the mesh": 0.066}, "spin_in_its_sphere_in_HSE06": {"s": 0.001, "p": 0.041}, "isotropic_a_MHz": {"HSE06": 1.8, "DD-PBE0": 1.53, "r²SCAN": 3.24, "PBEsol": 1.18, "PBEsol on the mesh": 1.58}, "core's_part_of_a_in_HSE06_MHz": -3.05, "axial_b_MHz": {"HSE06": 3.07, "DD-PBE0": 3.18, "r²SCAN": 3.13, "PBEsol": 2.68, "PBEsol on the mesh": 2.58}, "principal_values_in_HSE06_MHz": [7.94, -1.28, -1.24], "axis_of_b_in_HSE06": "0.04 -0.62 0.78", "quadrupole_coupling_eQVzz/h_MHz": {"HSE06": 0.68, "DD-PBE0": 0.71, "r²SCAN": 0.73, "PBEsol": 0.68, "PBEsol on the mesh": 0.49}, "η_in_HSE06": 0.83}], "agreement_between_methods": {"about": "Each is against HSE06. The overlap is 1 − Σ|s − s′|/Σ(|s| + |s′|) over all atoms, and is 1 where their spins are the same. The counts and the mean are over the shells above that have a principal value of 5 MHz or more in HSE06, and the mean is of the changes' sizes, in the principal value whose axis lies nearest to that of HSE06's largest.", "DD-PBE0": {"overlap_of_the_atoms'_spins": 0.93, "shells_with_the_same_sign_of_a": "8 of 8", "same_strongest_shell": true, "mean_change_in_the_largest_principal_value_percent": 8}, "r²SCAN": {"overlap_of_the_atoms'_spins": 0.78, "shells_with_the_same_sign_of_a": "8 of 8", "same_strongest_shell": true, "mean_change_in_the_largest_principal_value_percent": 23}, "PBEsol": {"overlap_of_the_atoms'_spins": 0.64, "shells_with_the_same_sign_of_a": "8 of 8", "same_strongest_shell": true, "mean_change_in_the_largest_principal_value_percent": 36}}, "host_crystal": {"space_group": "P6_3mc", "primitive_cell_Å": ["3.1839 0.0000 0.0000", "-1.5920 2.7574 0.0000", "0.0000 0.0000 5.1846"], "supercell_matrix": [[3, -1, 1], [-2, -3, 2], [1, -2, -2]], "nearest_image_Å": 12.6}, "run_times": ["a rough start in PBEsol or PBEsol+U, an HSE06 relaxation, and the couplings in HSE06 and then in the three other methods, and in PBEsol on a mesh, in VASP (156 atoms): 12,351 s on 32 vCPUs (AMD EPYC)."]}